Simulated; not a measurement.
{"step": "MoH2Cp2* → MoHCp2* + H*", "covered_by": "N(CH3)2*, 6 in the cell, or 3.6 a nm²", "abbreviations": {"Cp": "cyclopentadienyl, C5H5"}, "face": "tetragonal MoSi₂(112)", "about": "Part of a network of reactions for the thermal atomic layer deposition of MoSi2 on itself. The slab was cut from the crystal at rev-vdW-DF2's lattice (a = 3.215, c = 7.867 Å), and is 8.3 Å thick, with its lowest 57% of atoms held and Si outermost. In rev-vdW-DF2 it had the lowest surface energy of 19 endings of 9 low-index faces that aren't polar, each in its smallest cell, at chemical potentials midway between those of the film's equilibria with its two neighbouring solids. In rev-vdW-DF2's tests of this slab with Cl, CO and an adatom, a finer k-mesh than the energies' moved an energy of adsorption by up to 0.02 eV (1.8%), a wider cell (where the site was the same) by 0.03 eV (2.3%), and more held layers by 0.09 eV (7.4%), where the percentages are of those energies' mean size. Its outer atoms shift off their symmetric places, in patterns that lie within 0.02 eV a cell of one another. The film is taken to be this form of the crystal, though it may grow in another, or be amorphous.", "method": "Plane-wave PAW DFT in our DFT code. rev-vdW-DF2 made the structures and vibrations, from starts that learned potentials proposed, and r²SCAN+rVV10, optB88-vdW and RPBE are single points on those structures. optB88-vdW is close kin to rev-vdW-DF2, so their agreement shows little. RPBE has no dispersion, so it binds large fragments too weakly, to the slab and to each other. A star marks what is adsorbed. Energies are electronic, with no zero-point energy unless they say so. PET-MAD ran with D3 dispersion. The slab is Mo32Si80, with its lowest 64 atoms held, in a cell of 1.65 nm² by 27.5 Å, with a dipole correction. Its k-mesh is 2×2 shifted for structures and 2×2 shifted for energies, which are extrapolated from a Gaussian smearing of 0.2 eV. Each energy had a search for lower electronic states. rev-vdW-DF2's also tested for a magnet, and the other methods have spin only where it found one. In a bond or a structure the slab's atoms are marked (s) and the layer's (l), and z is from the slab's highest atom under the layer alone. Atoms count as bonded within 1.22 times the sum of their covalent radii plus 0.1 Å, and hollows of different stacking aren't told apart. Wavenumbers are with the slab held still, so by the reduced mass the stretch of a bond to one of its atoms is too low, by up to about half where that atom is much the lighter. The layer is held still too, so the stretch of a heavy atom's bond to one of its light atoms can be several times too low. The layer's copies are spectators, and whatever the equation names is added to them. Every structure has that same count, which stay whole on the slab but are arranged anew, and its energy is taken against the layer alone, as its own search arranged it, which needn't be the lowest way. What is added can squeeze the spectators into the rest of a small cell, which can cost more than on a wide face at this coverage. Only a metal atom that is added, bare or in a complex, may bond to spectators, and not if one of its ligands is their like. Any other bond to one counts as another species, and so as another step. Whether such a layer would form, or last at a process's temperature, isn't tested here. Each reactant and product is at its lowest found, in a cell of its own with the whole layer. But MoH2Cp2* was sought by landing the free molecule, so a lower form may lie behind a barrier. A path may pass through such a form, and the values still count from the given one.", "the_layer_alone_in_rev-vdW-DF2": {"copies_by_their_bonds": {"N to 1 Si": 6}}, "search": "The learned potential PET-MAD began 18 scans and 40 guesses with the bonds half made, tried tops in 64 further arrangements of the spectators, and refined the lowest. A further search put DFT's top on the clean face among the spectators. DFT tried only the lowest few paths, and a lower one may exist. Moves between sites, of the spectators too, are taken to be faster than the step.", "known_errors": ["Against 15 barriers of small molecules on Ru, Rh, Ir and NiAl, derived from measurements (three are those of functionals that match molecular beams, one of them RPBE), the mean absolute error was 0.41 eV (46% of the mean size) in rev-vdW-DF2, 0.50 (55%) in r²SCAN+rVV10, 0.35 (39%) in optB88-vdW and 0.16 (18%) in RPBE. On average rev-vdW-DF2 put the 7 from the gas 0.56 eV (77%) too low, the 5 splittings on the surface 0.29 eV (31%) too low and the 3 recombinations 0.28 eV (22%) too high. In rev-vdW-DF2, 29 differences between them of over 0.2 eV (0.87 on average) were 58% off, and 86% had the right sign. So rev-vdW-DF2 missed our pass mark (0.2 eV and 25%, with differences under 50% off and 85% right in sign). RPBE met it. Trends between faces are barely tested. No measured case had a halogen, a precursor or a large ligand, or was on Mo or a silicide.", "In all 26 whole reactions that were checked against tabulated enthalpies (of metal halides, carbonyls and RuO₄), all four methods put the way from the gaseous precursor to the film too far uphill, by a mean 1.6 to 1.9 eV a molecule (47% to 57% of the mean size). Their spread doesn't show this error, and how it's shared among the steps is unknown.", "That check is of clean faces. Among spectators only two values were checked, water's binding among O on Ru and CO's barrier to burning among O on Rh (with 0.44 of a layer, against the measured 0.5), and the mean absolute error was 0.18 eV (20% of the mean size) in rev-vdW-DF2, 0.33 (37%) in r²SCAN+rVV10, 0.18 (21%) in optB88-vdW and 0.27 (30%) in RPBE. These are too few for a pass.", "A lower arrangement may exist. A fragment that is no step's reactant has seldom had such a start.", "Of 161 random states and tops on covered faces, a search twice as long from another seed found one lower by over 0.1 eV for 29 (18%), by 1.12 eV at most, and only a higher one for 25. It found one for 1 of the 2 that had none.", "In 14 random cases with no spin in the narrower cells, VASP's r²SCAN+rVV10 gave the saddles' heights over their two ends within 0.008 eV of this program's on average (1.0% of their mean size), and 0.04 eV at worst."], "outcome": "The top is a saddle that was converged on DFT's forces, with a negative curvature along its mode. DFT relaxations from its two sides gave the structures before and after it. Those could stop at 0.05 eV/Å, so either may be a shelf and no true minimum.", "top_above_the_reactants_eV": {"covered": {"rev-vdW-DF2": 0.73, "r²SCAN+rVV10": 0.75, "optB88-vdW": 0.85, "RPBE": 1.06, "range": "0.33 eV, 39% of their mean size (0.12 eV without RPBE)"}, "clean": {"rev-vdW-DF2": 0.37, "r²SCAN+rVV10": 0.4, "optB88-vdW": 0.42, "RPBE": 0.55}}, "top_above_the_free_molecule_eV": {"covered": {"rev-vdW-DF2": 0.25, "r²SCAN+rVV10": 0.04, "optB88-vdW": 0.16, "RPBE": 3.25, "range": "3.21 eV, 347% of their mean size (0.21 eV without RPBE)", "signs": "agree"}, "clean": {"rev-vdW-DF2": -0.97, "r²SCAN+rVV10": -1.05, "optB88-vdW": -0.99, "RPBE": 0.45}}, "rise_of_the_top_from_the_clean_face_eV": {"rev-vdW-DF2": 1.22, "r²SCAN+rVV10": 1.1, "optB88-vdW": 1.15, "RPBE": 2.8, "range": "1.70 eV, 108% of their mean size (0.12 eV without RPBE)", "signs": "agree"}, "rates": {"about": "By transition-state theory, at kT/h over the highest in free energy of the top and the two sides, with no tunnelling, diffusion or count of equivalent paths. Where two fragments meet, a constant is per site, and is to be multiplied by both coverages. The adsorbate's atoms vibrate harmonically on a rigid slab, with imaginary modes and those under 50 cm⁻¹ raised to that, which understates the entropy of what is loosely bound. They leave out the layer's own vibrations and the entropy of its arrangements. The products apart have no energy here, so no rise to them is counted.", "°C": [200, 300, 400], "forward": {"rev-vdW-DF2_zero_point_change_to_the_top_eV": -0.06, "rev-vdW-DF2_prefactor_over_the_top_at_300_°C_per_s": "3.5e+12", "log10_rate_constant_per_s": {"rev-vdW-DF2": [5.4, 6.7, 7.6], "r²SCAN+rVV10": [5.1, 6.5, 7.4], "optB88-vdW": [4.1, 5.6, 6.7], "RPBE": [1.8, 3.8, 5.1], "range": [3.6, 2.9, 2.5], "range_without_RPBE": [1.3, 1.1, 0.9]}}, "from_the_gas": {"about": "Of an ideal gas that is trapped at every collision, and then either leaves or takes this step, on 15 sites a nm². It assumes a free way to where the path begins, which may be a ready hole in the layer, so the real chance may be orders of magnitude lower.", "collisions_per_site_and_s_at_10_Pa": [5300.0, 4900.0, 4500.0], "log10_chance_per_collision_if_the_way_in_is_free": {"rev-vdW-DF2": [-8.1, -7.5, -7.1], "r²SCAN+rVV10": [-5.9, -5.7, -5.6], "optB88-vdW": [-7.2, -6.8, -6.4], "RPBE": [-40.1, -33.9, -29.6], "range": [34.2, 28.2, 24.0], "range_without_RPBE": [2.2, 1.8, 1.5]}}}, "in_rev-vdW-DF2": {"apart": {"MoH2Cp2*": "H to 1 Si"}, "along_the_path": {"before": {"eV_against_the_top_on_the_structures_mesh": -0.52, "parting_Mo1–H22_Å": 1.69, "bonded": "H to 1 Si"}, "top": {"eV_against_the_top_on_the_structures_mesh": 0.0, "parting_Mo1–H22_Å": 2.15, "bonded": "Mo to 1 Si; H to 1 Si"}, "after": {"eV_against_the_top_on_the_structures_mesh": -0.44, "parting_Mo1–H22_Å": 2.94, "bonded": "Mo to 1 Si; H to 1 Mo and 1 Si"}}, "at_the_top": {"bonds_to_the_slab_Å": {"Mo1–Si(s)": [2.76], "H22–Si(s)": [1.75]}, "own_bonds_Å": {"Mo1–C2": 2.26, "Mo1–C4": 2.29, "C2–C4": 1.44, "Mo1–C6": 2.31, "C4–C6": 1.42, "Mo1–C8": 2.29, "C6–C8": 1.43, "Mo1–C10": 2.27, "C2–C10": 1.43, "C8–C10": 1.43, "Mo1–C12": 2.33, "Mo1–C14": 2.29, "C12–C14": 1.43, "Mo1–C16": 2.3, "C14–C16": 1.43, "Mo1–C18": 2.31, "C16–C18": 1.42, "Mo1–C20": 2.33, "C12–C20": 1.42, "C18–C20": 1.43, "Mo1–H22": 2.15, "Mo1–H23": 1.67}, "bader_charge_e": 0.02, "bader_charges_e": {"Mo1": 1.18, "C2": -0.14, "C4": -0.14, "C6": -0.1, "C8": -0.15, "C10": -0.16, "C12": -0.14, "C14": -0.14, "C16": -0.13, "C18": -0.12, "C20": -0.13}, "work_function_eV": {"the_layer_alone": 3.75, "with_it": 3.15}, "wavenumbers_cm-1": "914i 62 71 74 91 104 108 117 151 179 316 338 357 374 407 425 495 589 593 597 601 740 781 787 800 807 820 823 826 835 835 841 858 884 888 903 937 990 993 1001 1011 1028 1043 1051 1057 1059 1112 1115 1238 1241 1346 1349 1357 1363 1399 1402 1409 1418 1997 3098 3099 3111 3128 3134 3141 3154 3160 3166 3193", "to_the_nearest_spectators_Å": ["H23–H(l) 1.79", "H7–H(l) 1.94", "H11–N(l) 2.13"], "structure_Å": "Mo1 0.00 0.00 2.73; C2 -1.81 -0.03 4.08; H3 -1.94 -0.80 4.84; C4 -1.16 1.23 4.27; H5 -0.69 1.59 5.19; C6 -1.22 1.93 3.04; H7 -0.81 2.92 2.84; C8 -1.89 1.11 2.09; H9 -2.13 1.38 1.07; C10 -2.26 -0.11 2.73; H11 -2.74 -0.97 2.26; C12 1.32 -1.85 2.23; H13 1.26 -2.33 1.26; C14 2.16 -0.74 2.57; H15 2.86 -0.26 1.91; C16 1.92 -0.38 3.94; H17 2.42 0.40 4.50; C18 0.92 -1.27 4.43; H19 0.50 -1.26 5.43; C20 0.55 -2.17 3.38; H21 -0.22 -2.93 3.43; H22 -0.61 -0.76 0.82; H23 0.85 1.38 2.32; Si(s) 0.30 0.52 0.04; H(l) 2.51 1.94 1.91; H(l) -1.74 4.56 3.26; N(l) -3.01 -3.01 1.69"}}, "notes": ["MoH2Cp2* is bound differently on the clean face (Mo to 1 Si; H to 1 Si), so the two faces' values are of unlike states.", "In RPBE the reactant lies above the free molecule at this structure, so barriers and rates from that state mean little there."], "doubts": ["The barrier to getting through the layer from the gas has no estimate here, and may be what limits this step.", "Some of these results are doubtful; see the notes after them."], "notes_on_the_results": {"doubts": ["In rev-vdW-DF2 1 of 4 starts of MoH2Cp2* on the clean face didn't stay as they were. The lowest of those became MoHCp2* + H*, 0.60 eV below the given state, which may be short-lived."]}, "run_times": ["a search for a fragment's layers with the learned potential PET-MAD (229 atoms): 10,271 s on 16 vCPUs (AMD EPYC).", "anneals by molecular dynamics, and relaxations with a learned potential, and not DFT (166 atoms): 111 s on one shared H100.", "relaxations with a learned potential, and not DFT (166 atoms): 2 s on one shared H100.", "rev-vdW-DF2 relaxation of a slab in our DFT code, 4 runs (166 atoms): 361 to 443 s each on 16 vCPUs (AMD EPYC).", "rev-vdW-DF2 single point on a slab in our DFT code, with a search for lower electronic states, 4 runs (166 to 189 atoms): 38 to 684 s each on 16 vCPUs (AMD EPYC, Intel Xeon).", "a search for a fragment's poses with the learned potential PET-MAD (135 atoms): 1,533 s on 16 vCPUs (AMD EPYC).", "a search for a step's saddles with the learned potential PET-MAD, 3 runs (135 to 189 atoms): 1,358 to 3,269 s each on 16 vCPUs (AMD EPYC, Intel Xeon).", "a search for a fragment's poses among spectators with the learned potential PET-MAD (189 atoms): 2,960 s on 16 vCPUs (Intel Xeon).", "rev-vdW-DF2 search for a saddle and its ends in our DFT code, with the learned potential PET-MAD choosing the steps (189 atoms): 2,336 s on 16 vCPUs (AMD EPYC).", "r²SCAN+rVV10 single point on a slab in our DFT code, with a search for lower electronic states, 2 runs (166 to 189 atoms): 119 to 184 s each on 16 vCPUs (AMD EPYC, Intel Xeon).", "optB88-vdW single point on a slab in our DFT code, with a search for lower electronic states, 2 runs (166 to 189 atoms): 36 to 131 s each on 16 vCPUs (AMD EPYC, Intel Xeon).", "RPBE single point on a slab in our DFT code, with a search for lower electronic states, 2 runs (166 to 189 atoms): 71 to 131 s each on 16 vCPUs (AMD EPYC, Intel Xeon).", "rev-vdW-DF2 force constants of an adsorbate by finite differences in our DFT code, 4 runs (189 atoms): 961 to 3,057 s each on 16 vCPUs (AMD EPYC, Intel Xeon)."]}